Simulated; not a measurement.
{"formula": "C3H10CdCl2O2S", "space_group": "Pna2_1", "property": "Bader charges", "method": {"name": "r²SCAN+rVV10, with Bader's analysis of the density", "program": "our DFT code", "known_error": "In our tests on over 100 crystals, our DFT code's and VASP's mean charges of an element differed by 0.01 e in the median, and by about 0.3 e at most, in perchlorates, where our DFT code's match a calculation with all the electrons."}, "notes": ["Sites are numbered by element in the order of the structure's list, and are given only where an element's atoms differ by 0.05 e or more.", "A Bader charge is not an oxidation state: in a salt it's usually smaller, and in an alloy it also counts how the atoms share the space.", "Our own script averages the atoms' charges, and gives any maximum of the density on a bond between two like atoms of a non-metal or metalloid to those atoms.", "The remaining notes are on the crystal's structure and ground state.", "The gap in r²SCAN+rVV10 is typically 20 to 30% too narrow, by our tests."], "structure": {"cell": {"a": 8.272, "b": 14.225, "c": 7.464}, "sites": [["Cd", "4a", -0.0015, 0.0002, 0.0023], ["H", "4a", 0.0231, 0.5169, 0.3178], ["H", "4a", 0.0705, 0.7657, 0.4943], ["H", "4a", 0.0067, 0.69, 0.3143], ["H", "4a", 0.0945, 0.4899, 0.018], ["H", "4a", 0.092, 0.446, 0.5013], ["H", "4a", 0.1044, 0.3064, 1.0205], ["H", "4a", 0.0571, 0.2295, 0.528], ["H", "4a", 0.2002, 0.1133, 0.7113], ["H", "4a", 0.2115, 0.2039, 0.3704], ["H", "4a", 0.2363, 0.7528, 0.0818], ["C", "4a", 0.0151, 0.6989, 0.4592], ["C", "4a", 0.0274, 0.5096, 0.4628], ["C", "4a", 0.1817, 0.205, 0.5124], ["O", "4a", 0.1999, 0.1111, 0.5794], ["O", "4a", 0.2046, 0.1114, 0.9452], ["S", "4a", 0.1364, 0.6074, 0.5517], ["Cl", "4a", 0.1324, 0.8968, 0.7527], ["Cl", "4a", 0.1678, 0.9193, 0.2541]], "relaxed_in": "r²SCAN+rVV10", "starting_structure": "a measured one from the Crystallography Open Database"}, "values": {"mean_charges_e": {"Cd": 1.27, "H": 0.13, "C": 0.02, "O": -1.25, "S": 1.23, "Cl": -0.67}, "charges_of_unlike_sites_e": {"H1": 0.07, "H2": 0.11, "H3": 0.07, "H4": 0.11, "H5": 0.09, "H6": 0.09, "H7": 0.02, "H8": 0.63, "H9": 0.05, "H10": 0.05, "C1": -0.19, "C2": -0.2, "C3": 0.45, "O1": -1.18, "O2": -1.33}, "mean_basin_volumes_Å3": {"Cd": 15.3, "H": 6.0, "C": 10.4, "O": 15.4, "S": 17.1, "Cl": 30.6}}, "ground_state": {"method": "r²SCAN+rVV10", "program": "our DFT code", "energy_above_hull_meV_per_atom": 116, "magnetic_order": "none"}, "run_times": {"this_property": ["Our DFT code, r²SCAN+rVV10 single point with Bader charges (76 atoms, 48 k-points): 70 s on 16 vCPUs (AMD EPYC)."]}}